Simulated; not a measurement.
{"formula": "Sm3AgSiS7", "space_group": "P6_3", "property": "electronic permittivity and Born charges", "method": {"name": "HSE06 perturbation theory, with the ions held, on the structure from r²SCAN", "program": "our DFT code", "known_error": "In our tests of HSE06 on 19 crystals without moments, the electronic permittivity was typically 2% from the measured one, and at worst 35% too low, but no tested crystal had 4f in the core."}, "notes": ["The indices and the reflectance, at normal incidence, hold well below the gap and above the vibrations, and the polarisability is by Clausius and Mossotti's relation. A single permittivity is a mean over directions, and the single index and the reflectance follow from the mean electronic permittivity. The principal indices are listed lowest first, and the birefringence is their spread.", "Tensors have x along a and y in the plane of a and b, and a Born tensor is that of the atom at its site's listed position, with a row for each direction of the field. An element's sites are numbered in the structure's order.", "The structure's stability wasn't tested in HSE06.", "The remaining notes are on the crystal's structure and ground state.", "Sm is calculated as trivalent, with its 4f electrons held in the core, so their moment and levels are left out. Its PAW file is pslibrary's, regenerated with an added f projector that was set by agreement with VASP.", "Sm's empty 4f level may really lie below the conduction band, and narrow the gap.", "r²SCAN puts Cu's and Ag's filled d levels too high, so such a compound's gap is typically 0.6 to 1.1 eV too narrow, and can close."], "caution": "Some of these results are doubtful; see the notes after them.", "structure": {"cell": {"a": 10.209, "c": 5.711}, "sites": [["Ag", "2a", 0, 0, 0], ["Sm", "6c", 0.1243, 0.36, 0.4537], ["Si", "2b", "1/3", "2/3", 0.8632], ["S", "2b", "1/3", "2/3", 0.231], ["S", "6c", 0.093, 0.2697, 0.9703], ["S", "6c", 0.1139, 0.5898, 0.7167]], "relaxed_in": "r²SCAN", "starting_structure": "a calculated one from the Materials Project"}, "values": {"electronic_permittivity": 6.5, "refractive_index": 2.55, "principal_refractive_indices": [2.534, 2.558, 2.558], "birefringence": 0.024, "reflectance_below_the_gap": 0.191, "electronic_polarisability_Å3_per_formula_unit": 39.8, "electronic_permittivity_tensor": [[6.54, 0, 0], [0, 6.54, 0], [0, 0, 6.42]], "born_charges_e": [{"site": "Ag", "mean": 0.53, "tensor": [[0.47, -0.01, 0], [0.01, 0.47, 0], [0, 0, 0.66]]}, {"site": "Sm", "mean": 4.05, "tensor": [[3.49, -0.12, 0.33], [-0.03, 4.66, 0.54], [0.24, 0.16, 4.01]]}, {"site": "Si", "mean": 2.94, "tensor": [[2.74, 0.2, 0], [-0.2, 2.74, 0], [0, 0, 3.34]]}, {"site": "S1", "mean": -2.1, "tensor": [[-1.83, -0.06, 0], [0.06, -1.83, 0], [0, 0, -2.63]]}, {"site": "S2", "mean": -2.39, "tensor": [[-2.69, -0.17, 0.07], [-0.27, -1.68, -0.13], [-0.04, -0.12, -2.8]]}, {"site": "S3", "mean": -2.12, "tensor": [[-2.53, 0.13, 0.02], [0.23, -2.16, -0.22], [0.13, -0.18, -1.67]]}]}, "ground_state": {"method": "r²SCAN", "program": "our DFT code", "energy_above_hull_meV_per_atom": 0, "magnetic_order_without_4f_moments": "none"}, "notes_on_the_results": {"notes": ["The field's k-mesh was a little too coarse. So HSE06's response is corrected by two thirds of the change that r²SCAN shows from that mesh to a converged one, since HSE06's electronic permittivity changed by about that share in our tests. Uncorrected, the mean electronic permittivity is 6.40."]}, "run_times": {"this_property": ["Our DFT code, HSE06 single point (24 atoms, 12 k-points): 1.9 min on 16 vCPUs (Intel Xeon).", "Our DFT code, HSE06 DFPT permittivity and Born charges with their ground state (24 atoms, 12 k-points): 11 min on 32 vCPUs (Intel Xeon).", "Our DFT code, r²SCAN DFPT permittivity and Born charges with their ground state, 2 runs (24 atoms): 2.5 min (12 k-points) and 8.4 min (45 k-points, 288-point k-mesh for the field's response in a reduced basis) on 16 vCPUs.", "Together these used 9.1 vCPU-hours."]}}